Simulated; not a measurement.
{"formula": "CaY2ZrO6", "space_group": "R3", "property": "point defect", "of": {"defect": "Ca vacancy"}, "method": {"name": "HSE06 supercell at one k-point, with the atoms held where r²SCAN left them after a search in PBEsol, and corrected for its size", "program": "VASP 6.6.1, with our DFT code for the band gap and the permittivities, and pydefect 0.10.1 for the correction", "known_error": "This sort of defect wasn't checked systematically, but donors' levels deeper than 0.1 eV were 0.3 eV from measured ones on average, and anion vacancies' 0.5 eV; it binds localised holes less deeply than our study in r²SCAN, by up to 2 eV in the widest gaps."}, "notes": ["Charges from +4 to −2 were calculated, in a supercell of 60 atoms whose images lie 10.0 Å apart. There, at one mean-value k-point, away from Γ, VASP relaxed 49 defect structures with PBEsol, and then, with r²SCAN, the best at each charge that the defect held. A relaxation stops, often at its first step in the second functional, once it is predicted to gain under 4 meV more in the first or 8 meV in the second, and that gain is counted. One that runs out of steps may have up to 50 meV left. The size correction (after Kumagai and Oba) uses a static permittivity of 14.8 to 15.3 by axis.", "At a charge of 0 or above, the vacancy's holes can bond the anions around it in many ways. So further starting structures brought those anions together, or moved one towards the empty site. The most promising new structures, if any, were also relaxed in r²SCAN, and count where it finds them clearly lower. A still lower one isn't ruled out.", "Only the nearest neighbours are listed, so longer bonds may be left out.", "The remaining notes are on the crystal's structure and ground state.", "The gap in r²SCAN is typically 20 to 30% too narrow, by our tests."], "caution": "Some of these results are doubtful; see the notes after them.", "structure": {"cell": {"a": 5.707, "c": 14.949}, "sites": [["Ca", "3a", 0, 0, 0], ["Y", "3a", 0, 0, 0.2188], ["Y", "3a", 0, 0, 0.7207], ["Zr", "3a", 0, 0, 0.5086], ["O", "9b", 0.01, 0.3697, 0.7807], ["O", "9b", 0.0586, 0.6748, 0.2741]], "relaxed_in": "r²SCAN", "starting_structure": "a calculated one from the Alexandria database"}, "values": {"host_band_gap_eV": 6.23, "stable_charges": null, "transition_levels": [{"charges": "+3/+2", "above_valence_band_eV": 0.93, "below_conduction_band_eV": 5.29}, {"charges": "+2/+1", "above_valence_band_eV": 1.15, "below_conduction_band_eV": 5.08}, {"charges": "+1/-1", "above_valence_band_eV": null, "below_conduction_band_eV": null}, {"charges": "-1/-2", "above_valence_band_eV": 1.43, "below_conduction_band_eV": 4.8}]}, "ground_state": {"method": "r²SCAN", "program": "our DFT code", "energy_above_hull_meV_per_atom": 43, "magnetic_order": "none"}, "notes_on_the_results": {"notes": ["VASP then ran HSE06 on eight of the defect's structures and on the perfect cell, with the atoms held. Those are the states that were stable in r²SCAN or might become so, and the hybrid hasn't tested any other charge. The valence-band top is the perfect cell's highest level, moved by r²SCAN's step from its k-point to the true top, and the gap of 6.2 eV is HSE06's by our DFT code.", "At a charge of 0 its lowest structure was run only without spin, between two states that have spin. So a lower state there may have been missed, and the level that skips it isn't settled.", "A hybrid can put a charge's structures and spins in another order than r²SCAN does, and tends to favour bonds between anions. So any other one that r²SCAN had relaxed was to be repeated too, if by r²SCAN's differences of energy it would come within 0.2 eV of being stable in HSE06, or within 0.8 eV where it has more such bonds than r²SCAN's choice. None came so near.", "As the Fermi level rises through the gap, the defect's charge seems to go from +3 to +2, then +1, then −1, then −2. (+3/+2) lies 0.93 eV above the valence-band top and 5.29 eV below the conduction-band bottom. (+2/+1) lies 1.15 eV above the valence-band top and 5.08 eV below the conduction-band bottom. (+1/−1) isn't settled, and came out 1.24 eV above the valence-band top and 4.99 eV below the conduction-band bottom. It takes more than one electron at once (negative U), and there the charge 0 lies 0.11 eV higher. (−1/−2) lies 1.43 eV above the valence-band top and 4.80 eV below the conduction-band bottom.", "At a charge of −2, its 6 nearest O (at first 2.29 to 2.46 Å away) move about 0.15 Å outwards. At a charge of −1, with one unpaired electron and 88% of the atoms' spin on two O, its 6 nearest O (at first 2.29 to 2.46 Å away) move by 0.1 to 0.3 Å outwards. At a charge of +1, with one unpaired electron and 65% of the atoms' spin on one O, one O atom nearby moves 2.7 Å, into the empty site, and then has 1 O at 1.36 Å. At a charge of +2, one O atom nearby moves 2.3 Å, into the empty site, and then has 2 O at 1.47 to 1.52 Å. At a charge of +3, with one unpaired electron and 84% of the atoms' spin on two O, one O atom nearby moves 2.3 Å, into the empty site, and then has 2 O at 1.33 to 1.42 Å.", "At a charge of +3, HSE06 leaves a force of 1.7 eV/Å, net of any in the perfect cell, on an atom, so that state might gain up to some tenths of an eV by relaxing. With self-interaction taken out, the study in r²SCAN traps a hole 1.76 eV from the valence-band top, at a charge of −1. Methods can differ by half an eV or more on such a carrier, even on one structure.", "Where this defect's charge is +4, +3, +2 or +1, an atom has left its site, or a carrier lies some way off, so the defect has no clear centre. The size correction's point charge is then put at whichever of several places, among the defect's parts, makes the correction largest. One point charge describes so extended a defect only roughly, so those energies and their levels are less sure.", "The charge +2 is stable by only 0.11 eV, which is within this method's error, so it may not be stable at all. In the study in r²SCAN, the last hole at a charge of +3 is bound hardly more deeply, if at all, than one that traps itself in the perfect crystal, which gains 0.76 eV with its self-interaction avoided. So it may belong or pass to the host, and that charge may not be stable. HSE06 often makes so wide a gap too narrow, by a few tenths of an eV or, in the widest, by over 2 eV, so levels may lie further from one edge or both than is given, and one just inside the true gap may be missed."]}, "run_times": {"this_property": ["Our DFT code, r²SCAN single point (10 atoms, 4×4×4 k-mesh): 6 s on 4 vCPUs (AMD EPYC).", "Our DFT code, HSE06 single point with band energies (10 atoms, 50 k-points, bands at 6 k-points): 74 s on 16 vCPUs (AMD EPYC).", "Our DFT code, r²SCAN single point with band energies (10 atoms, 5×5×5 k-mesh, bands at 4 k-points): 5 s on 4 vCPUs (AMD EPYC).", "Our DFT code, r²SCAN DFPT Γ-point phonons, permittivity and Born charges with their ground state (10 atoms, 4×4×4 k-mesh, further k-points of its own for the field's response): 19 s on 16 vCPUs (AMD EPYC).", "pydefect, finite-size charge corrections, 64 runs: 2 to 3 s each on 4 vCPUs, summing to 2.3 min.", "Its runs, timed or not, include those on the perfect crystal, and the semilocal search for the defect's structures."]}}